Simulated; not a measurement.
{"formula": "HoRh2", "space_group": "Fd-3m", "property": "relaxed structure and ground state", "method": {"name": "LAK", "program": "VASP 6.6.1", "in_general": "The crystal is relaxed with density functional theory in VASP, a plane-wave PAW code, using LAK, a meta-GGA functional, with spin. DFT starts from a learned potential's guess (PET-MAD or PET-OMat) where that lies near the starting structure, and from the starting structure too where the guess goes far. A few collinear magnetic orders are tried wherever a moment survives, and the relaxation keeps the starting symmetry unless such an order lowers it. All this is at 0 K, for perfectly ordered crystals, without zero-point energy, spin–orbit coupling, a Hubbard U or long-range dispersion forces. VASP gives the energies, forces and stresses, and our own optimiser moves the atoms and the cell, with the stress corrected for the finite cutoff.", "caveats": ["Holding 4f in the core can leave false steps in formation energy against La and Lu, which keep it in the valence. We haven't measured them in LAK. A frozen 4f shell overstates the lanthanides' contraction. In our r²SCAN tests against measured cells, insulators' volumes were typically 2% too large with Pr or Nd and 1 to 2% too small with Dy to Tm, against 0.5% too large with Y, La or Lu.", "Our PAW files hold the 4f electrons of Ho in the core, as those of a trivalent ion, so its 4f moments and levels are left out unless a method treats that shell by name."]}, "notes": ["Ho is calculated as trivalent, with its 4f electrons held in the core, so their moment and levels are left out.", "Holding 4f in the core can leave false steps in formation energy against La and Lu, which keep it in the valence. We haven't measured them in LAK. A frozen 4f shell overstates the lanthanides' contraction. In our r²SCAN tests against measured cells, insulators' volumes were typically 2% too large with Pr or Nd and 1 to 2% too small with Dy to Tm, against 0.5% too large with Y, La or Lu."], "structure": {"origin_choice": 2, "cell": {"a": 7.586}, "sites": [["Ho", "8a", 0.125, 0.125, 0.125], ["Rh", "16d", 0.5, 0.5, 0.5]], "relaxed_in": "LAK", "starting_structure": "a measured one from the Crystallography Open Database", "before_relaxation": {"space_group": "Fd-3m", "origin_choice": 2, "cell": {"a": 7.425}, "sites": [["Ho", "8a", 0.125, 0.125, 0.125], ["Rh", "16d", 0.5, 0.5, 0.5]]}}, "values": {"volume_Å3_per_atom": 18.19, "density_g_per_cm3": 11.28, "formation_energy_eV_per_atom": -0.75, "band_gap_eV": 0.0, "magnetic_order_without_4f_moments": "none"}, "measured": ["Measured at an unlisted temperature: a = 7.425 Å (Loebich and Raub, Journal of the Less-Common Metals 46, 1, 1976; COD 1522391). The relaxed volume is 6.7% larger."], "notes_on_the_results": {"notes": ["Relaxed HoRh₂: space group Fd-3m, 6 atoms in the primitive cell, 18.19 Å³ per atom, 11.28 g/cm³", "Neighbours: Ho has 12 Rh at 3.14 Å and 4 Ho at 3.28 Å. Rh has 6 Rh at 2.68 Å and 6 Ho at 3.14 Å [icosahedron].", "Formation energy: −0.750 eV per atom, from hcp Ho (space group P6_3/mmc, with weak ferromagnetic 5d moments in LAK) and fcc Rh (space group Fm-3m).", "Magnetism: no moments. No lower state came from starting with parallel spins. Ho's 4f moment is left out, since its 4f electrons are held in the core.", "Band gap (LAK): none, so it is a metal. The density of states at the Fermi level, averaged over about 0.1 eV, is 0.53 per eV per atom."]}, "run_times": {"this_calculation": ["VASP, LAK single point, 4 runs (6 atoms): from 86 s (6×6×6 k-mesh, light settings) to 2.9 min (6×6×6 k-mesh, spin-polarised, light settings) on 4 vCPUs (Intel Xeon), summing to 8.6 min.", "The learned potential PET-OMat, finite-difference Hessian to precondition DFT's relaxation (6 atoms): 9 s on 4 vCPUs (AMD EPYC).", "VASP, LAK relaxation (6 atoms, 6×6×6 k-mesh, 4 steps): 5.3 min on 4 vCPUs (Intel Xeon).", "VASP, LAK single point with band energies (6 atoms, 432 k-points, bands at 45 k-points): 4.4 min on 4 vCPUs (Intel Xeon).", "Together these used 74 vCPU-minutes."]}}